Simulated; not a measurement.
{"material": "amorphous SiO₂/largely crystalline HfO₂ with an oxide layer of 75% Po and 25% Ra", "family": "dipole layers between amorphous silica and largely crystalline hafnia", "design": {"dopant": "Ra", "codopant": "Po", "share": 75}, "added_cations_1e14_per_cm2": {"Po": 5.44, "Ra": 1.81}, "method": "Learned potentials made this structure. NEP89 quenched the two films, and PET-MAD relaxed them, and then, with every mass set to 25 u, melted the middle of the stack at 5000 K, held it at 3200 K for 4.5 ps, cooled it to 1400 K in 9 ps and then to 100 K, and relaxed it. r²SCAN at 500 eV (PAW, Γ point, dipole correction) then relaxed it for up to 12 steps, towards 0.12 eV/Å. Atoms tagged 0 stayed where the potentials put them, and those tagged 2 moved as one body. The undoped stacks' and crystalline oxides' values were calculated beforehand in the DFT code, with the same PAW files. A threshold shift is the vacuum step of a blank, which is the same stack with a layer of HfO₂, less this stack's.", "check_against_measurements": "This method missed its check: for six elements, differences between mean shifts were 0.32 V off, where 0.25 was allowed and predicting no change gives 0.44. That supports a large change's direction, and not its size. The other quantities are unchecked. No measured shift was compared for Po. No measured shift was compared for Ra.", "limits": "There is no silicon channel, gate metal or fixed charge, and the layer was put at the interface by hand. The potentials have no explicit long-range electrostatics. PET-MAD's energies favour large dipoles more than r²SCAN's do, so it probably exaggerates differences between layers. The slab's free faces can set its gap. The melt's height is fixed by an assumed volume for each oxide, which the added thickness mostly repeats.", "note": "This is one small glass. Its step scatters from glass to glass by 0.6 to 1.2 V, depending on the layer, so only the mean of many is a prediction. A state's shares are as the DFT code divides it among the atoms, and another division would give other shares.", "zero_of_the_shifts": "The blank only adds HfO₂ to HfO₂, which should shift nothing, yet its vacuum step lies 0.26 ± 0.05 V from that of the stack with no layer, for an unknown cause. So the zero of these shifts is unsure by about that much, and those from the blank were mostly more negative than the measured ones.", "threshold_shift_of_all_cells_V": {"mean": -1.266, "standard_error": 0.074, "cells": 126, "mean_from_the_stack_with_no_layer": -0.997}, "r2SCAN": {"vacuum_step_hafnia_less_silica_eV": -0.436, "slab_gap_eV": 2.807, "highest_filled_state_shares": {"Si": 0.0, "O": 0.96, "Hf": 0.04, "Ra": 0.0, "Po": 0.0}, "lowest_empty_state_shares": {"Si": 0.02, "O": 0.48, "Hf": 0.01, "Ra": 0.0, "Po": 0.49}, "threshold_shift_V": -1.586, "largest_force_left_eV_per_angstrom": 0.818, "dopants": {"Po": {"effective_coordination_number": 3.5, "oxygen_bond_angstrom": 2.074, "share_of_its_oxygens_on_Si": 0.47, "share_of_its_oxygens_on_Hf": 0.42}, "Ra": {"effective_coordination_number": 6.42, "oxygen_bond_angstrom": 2.75, "share_of_its_oxygens_on_Si": 0.27, "share_of_its_oxygens_on_Hf": 0.93}}, "Si_O_Si_bridges": 38, "oxygens_on_one_Si": 20, "O_O_bonds": 0}, "structure_from_the_learned_potentials": {"cell_angstrom": [10.5, 10.5, 30.0], "elements": "Si O O Si O O Si O O O O O O O O O O O Si Si O Si O O O O Si Si O O Si O O Si Si O Si O Si Si O O O O Si Si O O O O O O O Si Si O O O Si Si Si O O Si O O O Si O O O Si O Hf Hf O Hf O O O Hf O O Hf O O O O O O Hf Hf Hf O O O O Hf O Hf Hf O O Hf Hf O O Hf O Hf Hf O Hf O Hf O Hf O O O O O Hf O O Hf O O O Hf O O O O O O O O O O O Hf O Hf Ra O O Po Po O O O Po Po O Ra O O O O Po O Po O O O", "tags": "1101100101110010011011110110010001000101000001111001001000110110100010101112221221122122211212112222111212211222211211112211221211212112212211121111111111111111111111", "positions_angstrom": [[2.4, 7.027, 16.405], [3.192, 6.904, 9.774], [6.627, 9.704, 5.56], [2.965, 8.346, 10.491], [7.468, 6.106, 12.661], [6.718, 4.893, 7.754], [4.509, 2.993, 8.467], [5.881, 2.93, 9.324], [7.6, 8.615, 7.851], [3.452, 7.953, 11.98], [5.019, 6.787, 13.687], [6.837, 10.008, 10.156], [5.556, 5.339, 5.416], [1.045, 4.351, 6.077], [3.884, 9.591, 9.952], [8.348, 3.036, 8.417], [1.243, 9.675, 5.691], [5.37, 6.217, 11.135], [1.1, 9.243, 17.524], [0.204, 8.68, 6.467], [2.152, 5.83, 15.367], [6.795, 0.097, 11.713], [3.616, 8.048, 16.059], [8.979, 3.655, 13.587], [4.457, 6.346, 7.536], [7.951, 1.223, 12.001], [4.256, 6.541, 12.303], [7.862, 9.688, 6.636], [9.864, 2.401, 6.38], [8.293, 7.788, 15.065], [4.021, 10.445, 8.576], [7.293, 3.114, 5.968], [2.915, 6.08, 5.443], [0.88, 2.226, 9.812], [3.371, 5.82, 8.599], [4.822, 3.277, 6.887], [7.117, 3.914, 8.997], [0.601, 0.651, 9.55], [1.555, 5.878, 6.333], [6.996, 6.139, 11.088], [3.652, 4.265, 9.016], [3.831, 10.454, 5.456], [1.917, 5.953, 7.914], [3.85, 1.557, 8.666], [6.113, 4.17, 6.415], [4.283, 9.483, 15.668], [7.519, 7.386, 10.205], [3.746, 2.302, 14.096], [7.482, 4.774, 10.323], [1.891, 1.73, 6.309], [5.171, 9.845, 7.595], [2.135, 2.529, 10.771], [8.015, 0.734, 7.125], [0.844, 2.901, 6.813], [8.349, 6.477, 15.965], [9.223, 9.119, 5.958], [2.683, 10.059, 7.741], [0.941, 3.118, 8.427], [0.284, 9.556, 9.536], [7.781, 8.827, 9.513], [2.395, 0.167, 6.254], [3.286, 5.228, 12.344], [7.011, 9.271, 12.64], [8.362, 2.306, 6.946], [1.412, 8.809, 10.448], [4.749, 7.971, 5.537], [0.517, 7.113, 6.075], [4.431, 6.442, 5.922], [9.277, 9.281, 10.029], [0.293, 8.938, 8.074], [10.091, 2.812, 10.712], [5.069, 9.499, 5.996], [2.462, 1.815, 18.523], [6.379, 2.2, 20.341], [9.015, 0.36, 19.209], [3.737, 9.108, 22.764], [4.854, 7.359, 23.053], [6.219, 0.356, 24.525], [1.046, 7.925, 16.597], [3.735, 5.613, 22.765], [4.852, 0.358, 23.05], [0.778, 3.222, 15.785], [10.342, 1.886, 19.014], [7.518, 9.102, 24.154], [3.737, 2.11, 22.763], [5.155, 5.867, 18.882], [8.987, 5.605, 22.765], [6.263, 2.102, 22.567], [8.662, 0.352, 24.576], [2.258, 4.069, 19.848], [9.05, 7.422, 19.22], [2.269, 9.106, 24.158], [3.918, 7.432, 19.217], [3.413, 3.86, 24.577], [7.894, 9.127, 19.04], [5.106, 3.804, 20.981], [8.662, 3.85, 24.575], [4.851, 3.861, 23.051], [8.666, 7.354, 24.582], [7.514, 2.101, 24.151], [3.804, 0.4, 19.048], [10.301, 7.519, 20.925], [2.788, 6.391, 17.833], [2.266, 2.108, 24.153], [6.663, 7.928, 13.976], [0.97, 3.859, 24.527], [8.988, 9.102, 22.764], [1.224, 9.153, 20.53], [5.132, 1.905, 18.782], [10.106, 7.354, 23.056], [10.102, 3.853, 23.052], [1.017, 9.097, 22.574], [7.517, 5.603, 24.154], [7.583, 1.783, 18.499], [6.432, 9.165, 20.466], [3.418, 7.361, 24.584], [1.321, 2.249, 20.255], [8.198, 6.635, 17.539], [2.4, 9.181, 18.561], [5.035, 9.095, 18.957], [6.265, 9.1, 22.57], [6.225, 7.354, 24.527], [0.609, 4.895, 14.556], [10.382, 5.885, 18.92], [6.22, 3.857, 24.525], [2.266, 5.609, 24.157], [10.262, 0.1, 20.897], [1.013, 2.102, 22.569], [7.571, 7.073, 20.459], [1.073, 5.538, 20.451], [6.264, 5.604, 22.569], [0.584, 5.975, 12.844], [1.014, 5.602, 22.571], [10.481, 3.858, 20.972], [2.366, 0.356, 20.593], [3.412, 0.36, 24.575], [8.986, 2.101, 22.761], [2.345, 7.316, 20.472], [0.975, 7.353, 24.532], [0.971, 0.358, 24.526], [5.062, 0.329, 20.861], [6.282, 5.464, 20.472], [5.072, 7.426, 20.959], [10.102, 0.353, 23.052], [9.235, 3.825, 17.844], [9.631, 5.559, 15.642], [4.097, 0.099, 16.835], [3.385, 0.896, 12.764], [1.479, 4.771, 11.471], [5.853, 9.201, 15.338], [1.001, 3.483, 13.008], [10.437, 9.125, 18.711], [7.014, 4.103, 13.996], [9.871, 1.96, 12.618], [8.708, 0.214, 16.904], [3.886, 3.951, 17.659], [7.44, 3.95, 19.936], [7.582, 0.508, 20.657], [7.215, 2.798, 15.695], [1.246, 0.94, 13.899], [1.997, 1.536, 15.701], [3.528, 10.013, 14.323], [6.904, 0.945, 16.715], [5.381, 0.806, 12.053], [7.024, 5.56, 15.439], [0.891, 0.05, 16.657]]}, "structure_after_r2SCAN": {"cell_angstrom": [10.5, 10.5, 30.0], "elements": "Si O O Si O O Si O O O O O O O O O O O Si Si O Si O O O O Si Si O O Si O O Si Si O Si O Si Si O O O O Si Si O O O O O O O Si Si O O O Si Si Si O O Si O O O Si O O O Si O Hf Hf O Hf O O O Hf O O Hf O O O O O O Hf Hf Hf O O O O Hf O Hf Hf O O Hf Hf O O Hf O Hf Hf O Hf O Hf O Hf O O O O O Hf O O Hf O O O Hf O O O O O O O O O O O Hf O Hf Ra O O Po Po O O O Po Po O Ra O O O O Po O Po O O O", "tags": "1101100101110010011011110110010001000101000001111001001000110110100010101112221221122122211212112222111212211222211211112211221211212112212211121111111111111111111111", "positions_angstrom": [[2.198, 7.076, 16.201], [3.187, 6.917, 9.751], [6.627, 9.704, 5.56], [2.97, 8.343, 10.504], [7.497, 6.186, 12.566], [6.718, 4.893, 7.754], [4.509, 2.993, 8.467], [5.88, 2.936, 9.321], [7.6, 8.615, 7.851], [3.457, 7.897, 11.971], [5.004, 6.628, 13.646], [6.861, 10.048, 10.095], [5.556, 5.339, 5.416], [1.045, 4.351, 6.077], [3.883, 9.592, 9.955], [8.348, 3.036, 8.417], [1.243, 9.675, 5.691], [5.366, 6.195, 11.076], [0.872, 9.271, 17.28], [0.204, 8.68, 6.467], [2.042, 5.845, 15.19], [6.839, 0.048, 11.695], [3.388, 8.106, 15.812], [9.019, 3.848, 13.711], [4.457, 6.346, 7.536], [8.149, 0.883, 12.137], [4.243, 6.475, 12.252], [7.862, 9.688, 6.636], [9.864, 2.401, 6.38], [8.299, 7.967, 14.929], [4.021, 10.445, 8.576], [7.293, 3.114, 5.968], [2.915, 6.08, 5.443], [0.916, 2.201, 9.819], [3.371, 5.82, 8.599], [4.822, 3.277, 6.887], [7.117, 3.914, 8.997], [0.687, 0.625, 9.511], [1.555, 5.878, 6.333], [6.992, 6.176, 11.024], [3.652, 4.265, 9.016], [3.831, 10.454, 5.456], [1.917, 5.953, 7.914], [3.85, 1.557, 8.666], [6.113, 4.17, 6.415], [4.15, 9.485, 15.408], [7.502, 7.395, 10.116], [3.947, 2.384, 14.153], [7.484, 4.781, 10.308], [1.891, 1.73, 6.309], [5.171, 9.845, 7.595], [2.208, 2.584, 10.697], [8.015, 0.734, 7.125], [0.844, 2.901, 6.813], [8.347, 6.658, 15.831], [9.223, 9.119, 5.958], [2.683, 10.059, 7.741], [0.941, 3.118, 8.427], [0.304, 9.553, 9.54], [7.796, 8.853, 9.495], [2.395, 0.167, 6.254], [3.271, 5.169, 12.223], [6.772, 9.124, 12.485], [8.362, 2.306, 6.946], [1.415, 8.789, 10.456], [4.749, 7.971, 5.537], [0.517, 7.113, 6.075], [4.431, 6.442, 5.922], [9.294, 9.274, 10.018], [0.293, 8.938, 8.074], [10.164, 2.681, 10.778], [5.069, 9.499, 5.996], [2.244, 1.84, 17.776], [6.137, 2.347, 20.104], [8.811, 0.496, 18.978], [3.533, 9.255, 22.496], [4.65, 7.506, 22.785], [6.015, 0.503, 24.258], [0.825, 7.942, 16.37], [3.531, 5.76, 22.497], [4.648, 0.505, 22.783], [0.716, 3.231, 15.703], [10.198, 1.966, 18.708], [7.314, 9.249, 23.886], [3.533, 2.257, 22.495], [5.011, 6.046, 18.592], [8.783, 5.752, 22.497], [6.059, 2.249, 22.299], [8.458, 0.499, 24.308], [2.04, 4.098, 19.499], [8.859, 7.564, 19.039], [2.065, 9.253, 23.89], [3.754, 7.574, 18.943], [3.209, 4.007, 24.309], [7.699, 9.276, 18.798], [4.878, 3.958, 20.7], [8.458, 3.998, 24.307], [4.648, 4.008, 22.783], [8.462, 7.501, 24.314], [7.31, 2.248, 23.884], [3.642, 0.518, 18.704], [10.134, 7.693, 20.684], [2.569, 6.481, 17.65], [2.062, 2.255, 23.885], [6.591, 7.886, 13.925], [0.766, 4.006, 24.259], [8.784, 9.249, 22.496], [1.038, 9.289, 20.277], [4.89, 2.053, 18.493], [9.902, 7.501, 22.788], [9.898, 4.0, 22.784], [0.813, 9.244, 22.306], [7.313, 5.75, 23.886], [7.355, 1.918, 18.311], [6.234, 9.32, 20.218], [3.214, 7.508, 24.316], [1.042, 2.421, 20.033], [8.023, 6.78, 17.375], [2.195, 9.279, 18.266], [4.843, 9.266, 18.668], [6.061, 9.247, 22.302], [6.021, 7.501, 24.259], [0.475, 4.884, 14.439], [10.223, 6.056, 18.72], [6.016, 4.004, 24.257], [2.062, 5.756, 23.889], [10.075, 0.24, 20.635], [0.809, 2.249, 22.301], [7.362, 7.23, 20.251], [0.951, 5.66, 20.168], [6.06, 5.751, 22.301], [0.506, 5.941, 12.696], [0.81, 5.749, 22.303], [10.302, 3.985, 20.687], [2.15, 0.589, 20.154], [3.208, 0.507, 24.308], [8.782, 2.248, 22.493], [2.165, 7.457, 20.204], [0.771, 7.5, 24.264], [0.767, 0.505, 24.259], [4.844, 0.474, 20.576], [6.081, 5.6, 20.221], [4.856, 7.589, 20.68], [9.898, 0.5, 22.784], [9.013, 3.975, 17.652], [9.632, 5.74, 15.58], [3.901, 0.138, 16.532], [3.529, 1.138, 12.721], [1.474, 4.753, 11.407], [5.721, 9.145, 15.237], [1.115, 3.469, 12.983], [10.232, 9.238, 18.469], [7.068, 4.237, 13.874], [10.008, 1.917, 12.795], [8.54, 0.46, 16.647], [3.784, 4.16, 17.247], [7.238, 4.081, 19.751], [7.379, 0.645, 20.438], [6.985, 2.987, 15.595], [1.097, 0.911, 13.536], [1.89, 1.511, 15.768], [3.549, 10.016, 13.996], [6.718, 1.124, 16.524], [5.524, 0.94, 12.016], [7.028, 5.772, 15.223], [0.63, 0.022, 16.322]]}, "run_times": ["melt and quench of 2 cells with the learned potential PET-MAD, 64 runs (166 atoms): 2,063 to 6,003 s each on 4 vCPUs (AMD EPYC, Intel Xeon).", "r²SCAN relaxation, 128 runs (166 atoms): 557 to 3,109 s each on 16 vCPUs (AMD EPYC, Intel Xeon).", "HSE06 single point, 4 runs (166 atoms): 847 to 1,569 s each on 16 vCPUs (AMD EPYC, Intel Xeon)."]}